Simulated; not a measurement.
{"formula": "Sr2GaSn2", "space_group": "C2/m", "property": "orbital make-up of the electronic states", "method": {"name": "r²SCAN, with Löwdin's projections of the states", "program": "our DFT code", "known_error": "In our tests on 61 crystals, our DFT code and VASP agreed within 0.05 eV on a centre and 1 point on a share nine times in ten, but another choice of orbitals often changes a share by 10 to 60% of itself, and typically moves a centre by 0.1 eV, or by 0.3 for an early metal's d and 0.7 for a metal's p."}, "notes": ["Our DFT code projects the states on free atoms' orbitals, made orthogonal by Löwdin's method, and our own script averages over energy, so counts and shares are approximate.", "A shell's centre is the mean energy of the middle 80% of its filled states, over all its element's atoms, and its marks are the means around their 10% and 90% points. Its count includes its share of the bonds, so a formally empty shell has one too.", "Energies are from the Fermi level, and states are counted down to −17 eV. A shell may have gaps between its marks, so its centre is a mean and needn't be a level. Weight in a distant band can pull a mark far out, and the centre too.", "Densities of states are of both spins, and are converged to about 5%, except beside narrow peaks and in dips. Those at the Fermi level are averaged over about 0.1 eV, so beside a steep edge they take in its tail.", "The rest of the states lies in shells that aren't named, such as most elements' outer s, or in no orbital, as between the atoms. Most metals' empty p shells aren't projected on, so their neighbours' counts and shares take in part of that weight.", "The empty d shell of Sr is projected on for the shares, and not for the counts.", "The d shell of Sr is wide enough to take in part of the neighbours' states, so its weight at the Fermi level can be too high.", "These states are calculated without spin–orbit coupling, which would split Sn 5p."], "structure": {"cell": {"a": 12.255, "b": 4.82, "c": 11.489, "beta": 116.5}, "sites": [["Sr", "4i", 0.0015, 0, 0.1671], ["Sr", "4i", 0.1793, 0, 0.6086], ["Ga", "4i", 0.3068, 0, 0.1554], ["Sn", "4i", 0.3331, 0, 0.925], ["Sn", "4i", 0.4687, 0, 0.6127]], "relaxed_in": "r²SCAN", "starting_structure": "a calculated one from the Alexandria database"}, "values": {"filled_shells": {"Ga 4s": {"electrons_per_atom": 1.3, "centre_eV": -6.69, "lower_mark_eV": -9.5, "upper_mark_eV": -3.1}, "Ga 4p": {"electrons_per_atom": 2.3, "centre_eV": -3.29, "lower_mark_eV": -8.0, "upper_mark_eV": -1.1}, "Sn 5s": {"electrons_per_atom": 1.5, "centre_eV": -7.32, "lower_mark_eV": -9.2, "upper_mark_eV": -3.5}, "Sn 5p": {"electrons_per_atom": 3.4, "centre_eV": -2.24, "lower_mark_eV": -5.4, "upper_mark_eV": -0.7}}, "states_at_the_fermi_level_per_eV_per_atom": 0.24, "mean_states_per_eV_per_atom_in_ranges_from_the_fermi_level": {"−1.5 to 0 eV": 0.4, "−0.3 to 0 eV": 0.23, "0 to 0.3 eV": 0.43, "0 to 1.5 eV": 0.56}, "shares_at_the_fermi_level_percent": {"Sn 5p": 39, "Sr 4d": 36, "Ga 4p": 10, "Ga 4s": 4, "Sn 5s": 4, "the rest": 7}, "states_at_the_fermi_level_per_eV_per_atom_of_its_element": {"Sr 4d": 0.22, "Ga 4s": 0.048, "Ga 4p": 0.13, "Sn 5s": 0.022, "Sn 5p": 0.24}}, "ground_state": {"method": "r²SCAN", "program": "our DFT code", "energy_above_hull_meV_per_atom": 68, "magnetic_order": "none"}, "notes_on_the_results": {"notes": ["Within 1.5 eV of the Fermi level the density of states, per eV and atom and averaged over about 0.1 eV, is highest (0.75) at +0.65 eV. Within 1.5 eV of the Fermi level it is lowest (0.22) at −0.05 eV."]}, "run_times": {"this_property": ["Our DFT code, r²SCAN single point with density of states, 2 runs (10 atoms, 8×8×8 k-mesh, 15×15×15 k-mesh for the density of states): 84 s to 1.7 min each on 16 vCPUs (AMD EPYC).", "Of these, the runs added for the analysis of the shells (methods run: r²SCAN) used 27 vCPU-minutes.", "Of these, the runs added for the analysis of the Fermi level (methods run: r²SCAN) used 22 vCPU-minutes.", "A calculation may also rest on runs that weren't added for it."]}}